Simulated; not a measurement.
{"formula": "MgAl2Te4", "space_group": "I-42m", "property": "relaxed structure and formation energy", "method": {"name": "r²SCAN+rVV10", "program": "dft"}, "notes": ["A learned potential took the relaxation's first steps, and DFT finished it. No distortion of lower symmetry was looked for, except any that an order of spins or orbitals brings, so the crystal may be unstable against one.", "The values with spin–orbit coupling rest on a further run, with no atom moved. All the others leave it out.", "The hull is built from a list of measured and predicted phases of these elements, in the same method. Most of those were relaxed by a learned potential and then loosely by DFT, which in a few left the potential's cell as it was.", "The formation energy is relative to hcp Mg, fcc Al and trigonal Te.", "The gap in r²SCAN+rVV10 is typically 20 to 30% too narrow, by our tests.", "With spin–orbit coupling a gap in r²SCAN+rVV10 is usually too narrow, so it needn't be nearer the real one than the gap without."], "caution": "Some of these results are doubtful; see the notes after them.", "values": {"formation_energy_eV_per_atom": -0.672, "energy_above_hull_meV_per_atom": 17, "cohesive_energy_eV_per_atom": 3.43, "band_gap_eV": 1.95, "gap_is_direct": false, "least_direct_gap_eV": 1.97, "density_g_per_cm3": 4.37, "volume_Å3_per_atom": 31.94, "magnetic_order": "none", "formation_energy_with_spin_orbit_eV_per_atom": -0.662, "band_gap_with_spin_orbit_eV": 1.73, "least_direct_gap_with_spin_orbit_eV": 1.73, "dimensions_of_bonding": 3, "is_polar": false, "nearest_neighbours_Å": {"Al–Te": 2.64, "Mg–Te": 2.78}, "neighbours": {"Mg": "4 Te at 2.78 Å [MgTe₄ tetrahedron]", "Al": "4 Te at 2.64 Å [AlTe₄ tetrahedron]", "Te": "2 Al at 2.64 Å and 1 Mg at 2.78 Å"}, "lowest_mixture_of_other_formulas": [{"formula": "Al2Te3", "space_group": "P2_1/c", "share_of_atoms": 0.714, "formation_energy_eV_per_atom": -0.526, "structure_is_from": "the Materials Project"}, {"formula": "MgTe", "space_group": "P6_3mc", "share_of_atoms": 0.286, "formation_energy_eV_per_atom": -1.029, "structure_is_from": "the Materials Project"}], "energy_above_that_mixture_meV_per_atom": -2}, "structure": {"cell": {"a": 5.959, "c": 12.593}, "sites": [["Mg", "2a", 0, 0, 0], ["Al", "4d", 0, 0.5, 0.25], ["Te", "8i", 0.2279, 0.2279, 0.3759]], "relaxed_in": "r²SCAN+rVV10", "before_relaxation": {"source": "a calculated one from the Alexandria database", "space_group": "I-42m", "cell": {"a": 6.023, "c": 12.797}, "sites": [["Mg", "2a", 0, 0, 0], ["Al", "4d", 0, 0.5, 0.25], ["Te", "8i", 0.228, 0.228, 0.3752]]}}, "notes_on_the_results": {"notes": ["Through its 4 Te, Mg shares corners with 8 Al. Through its 4 Te, Al shares corners with 4 Mg and 4 Al (Al–Te–Al 106°).", "The crystal lies 17 meV per atom above another structure of this formula, one built by analogy with a form of ZnAl₂Te₄, in space group I-4. That structure has a formation energy of −0.688 eV per atom and 32.2 Å³ per atom, and is listed with 7 atoms in its primitive cell. On its own mesh of k-points, that structure's gap is 2.6 eV in r²SCAN+rVV10.", "No moments survive from a start with parallel spins.", "The band gap is indirect, from a point near k = (0.24, 0.24, 0) to Γ. The least direct gap lies at Γ. Here k is in the reciprocal axes of the conventional cell."], "on_the_method": {"known_error": "On compounds with a large volume per atom in our tests, it missed measured formation enthalpies by 0.06 eV per atom and volumes by 1.7% on average. Its competing phases and elements may have used any of our builds. Put on one zero, their energies agreed within 0.13 meV per atom in nine of ten, but about one magnetic run in fifty ended in another state."}}, "run_times": {"relaxation_and_ground_state": ["The learned potential PET-MAD, first guess at the structure, which DFT may not use (7 atoms): 15 s on 4 vCPUs (AMD EPYC).", "r²SCAN+rVV10 single point, 3 runs (7 atoms): from 5 s (32 k-points) to 12 s (200 k-points) on 4 vCPUs (AMD EPYC), summing to 29 s.", "r²SCAN+rVV10 relaxation (7 atoms, 75 k-points, 6 steps): 18 s on 4 vCPUs (AMD EPYC).", "r²SCAN+rVV10 single point with band energies, 2 runs (7 atoms, 75 k-points): 11 s (bands at 28 k-points) and 28 s (bands at 50 k-points) on 4 vCPUs.", "r²SCAN+rVV10+SOC single point with band energies (7 atoms, 32 k-points, bands at 9 k-points): 17 s on 4 vCPUs (AMD EPYC).", "r²SCAN+rVV10+SOC single point with band energies (7 atoms, 32 k-points, with a search for the band edges over many further k-points): 8 s on 16 vCPUs (AMD EPYC).", "Together these used 10 vCPU-minutes."]}}